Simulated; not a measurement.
{"formula": "C11H12N4", "space_group": "P-1", "property": "effective masses", "method": {"name": "r²SCAN+rVV10 without spin–orbit coupling or phonons, as the bare bands' conductivity masses, averaged over each edge's carriers at 300 K", "program": "The DFT code and BoltzTraP2 26.3.1"}, "notes": ["A carrier's mass is the harmonic mean over directions.", "The distance to the next band is the least at one k-point, among the states within 0.1 eV of the edge.", "Coordinates of k are in the reciprocal axes of the conventional cell.", "The remaining notes are on the crystal's structure and ground state.", "In a crystal of molecules, the gap in r²SCAN+rVV10 was typically 35 to 45% narrower than by G₀W₀ in our tests."], "values": {"electron_mass_mₑ": 3.9, "electron_masses_by_direction_mₑ": {"at 12° from the normal to the ac plane": 2.1, "at 8° from a": 3.9, "normal to the ab plane": 20}, "electron_density_of_states_mass_mₑ": 4.3, "effective_density_of_conduction_states_at_300_K_per_cm3": 2.2e+20, "conduction_bottom_at": "zone-boundary point k = (0.5, 0.5, 0)", "distance_to_the_next_conduction_band_eV": 0.08, "hole_mass_mₑ": 3.7, "hole_masses_by_direction_mₑ": {"at 23° from [1−11]": 1.9, "at 11° from [111]": 4.2, "at 23° from the normal to the bc plane": 18}, "hole_density_of_states_mass_mₑ": 5.6, "effective_density_of_valence_states_at_300_K_per_cm3": 3.3e+20, "valence_top_at": "near k = (0.23, 0.45, 0.1)", "distance_to_the_next_valence_band_eV": 0.15}, "structure": {"cell": {"a": 6.943, "b": 7.533, "c": 9.594, "alpha": 80.71, "beta": 85.61, "gamma": 85.59}, "sites": [["C", "2i", 0.1145, 0.242, 0.1387], ["C", "2i", 0.1506, 0.2934, -0.0071], ["C", "2i", 0.1525, 0.065, 0.2009], ["C", "2i", 0.2004, 0.5301, 0.5941], ["C", "2i", 0.2243, 0.1677, 0.9095], ["C", "2i", 0.2285, 0.937, 0.1177], ["C", "2i", 0.2648, 0.9886, 0.9708], ["C", "2i", 0.2768, 0.7507, 0.1771], ["C", "2i", 0.286, 0.4381, 0.4748], ["C", "2i", 0.3494, 0.2428, 0.5085], ["C", "2i", 0.3475, 0.8554, 0.8886], ["H", "2i", 0.0598, 0.3415, 0.2042], ["H", "2i", 0.0809, 0.4544, 0.6488], ["H", "2i", 0.1247, 0.4327, 0.9449], ["H", "2i", 0.1262, 0.0232, 0.3137], ["H", "2i", 0.1483, 0.6682, 0.5563], ["H", "2i", 0.2288, 0.166, 0.5605], ["H", "2i", 0.2532, 0.2067, 0.7966], ["H", "2i", 0.3095, 0.5307, 0.6707], ["H", "2i", 0.3783, 0.8904, 0.7753], ["H", "2i", 0.4003, 0.1899, 0.412], ["H", "2i", 0.4051, 0.5142, 0.1216], ["H", "2i", 0.4666, 0.2229, 0.5811], ["N", "2i", 0.2479, 0.6922, 0.3127], ["N", "2i", 0.3089, 0.5113, 0.3441], ["N", "2i", 0.3557, 0.6422, 0.0827], ["N", "2i", 0.3936, 0.6902, 0.9426]], "relaxed_in": "r²SCAN+rVV10", "starting_structure": "a measured one from the Crystallography Open Database"}, "ground_state": {"method": "r²SCAN+rVV10", "program": "dft", "energy_above_hull_meV_per_atom": 234, "magnetic_order": "none"}, "notes_on_the_results": {"notes": ["The valence band comes within 0.02 eV of its top at the zone-boundary point k = (0.5, 0.5, 0) too.", "The remaining notes are on the crystal's structure and ground state.", "Its volume ends 8% smaller than in the measured structure from which it began. The calculation leaves out thermal and zero-point expansion."], "on_the_method": {"known_error": "We have no test on crystals of molecules or on bands as narrow as its electrons' and holes', whose masses depend strongly on the functional, and whose real carriers often hop as small polarons."}}, "run_times": {"this_property": ["r²SCAN+rVV10 single point with band energies, 6 runs (54 atoms, 24 k-points): from 7 s (bands at 1 k-point) to 42 s (bands at 320 k-points) on 16 vCPUs, summing to 2.3 min.", "BoltzTraP2, band interpolation and Boltzmann transport (54 atoms, 7 bands, 434 irreducible k-points): 6 s on 4 vCPUs (AMD EPYC).", "Together these used 37 vCPU-minutes."]}}